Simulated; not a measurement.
{"formula": "Y4Mg5", "space_group": "I4/mmm", "property": "optical response and colour of a metal", "method": {"name": "r²SCAN", "program": "dft", "known_error": "In our tests on 21 metals, its reflectance near 633 nm missed the measured one by 4 percentage points in the median, but by 19 to 28 in copper, TiN and AuAl₂, and in an earlier test by 38 in VN."}, "notes": ["The spectrum is that of independent particles, without local fields or spin–orbit coupling. The free electrons' damping isn't calculated, but taken as 0.1 eV. The transitions between bands are smeared by 0.1 eV, and their lifetimes, which would smooth peaks and dips, are left out.", "A reflectance is a flat surface's at normal incidence, and the colour is that of its mirror reflection in daylight. They and ε are means over polarisations. The film is free-standing and has that mean ε, and the sunlight is AM1.5G. The sphere is far smaller than the wavelength, and a value for a range is a mean over photon energy.", "These are the figures of the magnetic order that is given, and can change much with that order. The plasma energy and colour can be far off if the moments are false.", "The lowest plasmon is taken as the first energy at which ε₁ rises through zero with an ε₂ under 2, or under 5 if that zero is sharp. The strongest peak of energy loss can lie far higher. Over 8 eV ε₁ often grazes zero, so the plasmon can be many eV wide, and another zero could have counted. Its energy hasn't been tested against measurement.", "The remaining notes are on the crystal's structure and ground state.", "r²SCAN can give a metal moments that are too large, or that the real one lacks, and can choose the wrong order."], "structure": {"cell": {"a": 9.935, "c": 5.044}, "sites": [["Y", "8i", 0.3223, 0, 0], ["Mg", "2a", 0, 0, 0], ["Mg", "8h", 0.3401, 0.3401, 0]], "relaxed_in": "r²SCAN", "starting_structure": "a calculated one from the Alexandria database"}, "values": {"unscreened_plasma_energy_of_free_electrons_eV": 2.35, "least_unscreened_plasma_energy_over_polarisations_eV": 2.26, "polarisation_of_plasmon_and_onset": "along c", "lowest_plasmon_eV": 11.3, "interband_onset_eV": null, "reflectance_percent": {"450 nm": 58, "550 nm": 60, "633 nm": 62, "650 nm": 63}, "permittivity_at_633_nm": {"ε1": -8.6, "ε2": 16}, "interband_ε2": {"0.5 eV": 82, "0.75 eV": 58, "1 eV": 39, "1.25 eV": 33, "1.5 eV": 26, "2 eV": 15, "3 eV": 7.8, "5 eV": 4.0}, "plasmonic_quality_−ε1/ε2_at_633_nm": 0.55, "colour_CIELAB": {"L*": 82, "a*": 0, "b*": 2, "C*": 2}, "sunlight_absorbed_by_an_opaque_piece_percent": 37, "daylight_through_a_10_nm_film_percent": 31, "width_of_hyperbolic_range_eV": 0.0, "absorption_of_a_small_sphere_in_water_um2_per_um3": {"400 to 700 nm": 23, "700 to 1350 nm": 4.9}, "mean_interband_ε2_from_800_to_2500_nm": 45}, "ground_state": {"method": "r²SCAN", "program": "dft", "energy_above_hull_meV_per_atom": 66, "magnetic_order": "ferromagnetic", "kind_of_order_is_decided_in_this_method": false}, "notes_on_the_results": {"notes": ["The free electrons' plasma energy is 2.35 eV (2.3 across c and 2.5 along c). The plasmon is given for light polarised along c, where the crystal conducts best. That polarisation's ε₁ first rises through zero at 0.42 eV, but with an ε₂ of 60 that is too damped to count as a plasmon. The lowest zero that is sharp, or has little loss, is the plasmon at 11.30 eV.", "For light polarised along c, the ε₂ of the transitions between bands is already over 1 at 0.3 eV, the lowest energy that is looked at, so no onset is given. A clear window, in which it stays under 1 just above the plasmon, is looked for only where the plasmon lies under 5 eV.", "At 633 nm, by axis, ε is −11 + 17i across c and −3.0 + 13i along c. Depending on the polarisation, it reflects 67% across c and 52% along c, a contrast of 15 points.", "Between 0.5 and 5 eV, a small sphere of it in water absorbs with its most prominent peak at 4.79 eV, where its cross-section for each volume is 131 μm² per μm³ and ε is −2.7 + 3.5i for the polarisation that absorbs most. The sphere's plasmon needs ε₁ near −3.5 and a small ε₂.", "From 0.52 eV to 0.75 eV, ε₁ is negative for one polarisation and positive for another, and that is the widest of several such stretches. But to count as hyperbolic it has to be larger in size than ε₂ in both, and no such range is 0.05 eV wide. Within that stretch it comes nearest at 0.63 eV, where ε is −9.7 + 80i across c and 6.4 + 53i along c."]}, "run_times": {"this_property": ["r²SCAN single point with independent-particle optics (9 atoms, 360 k-points, 138 bands, k·p interpolation between the k-points, spin-polarised): 2.4 min on 4 vCPUs (AMD EPYC)."]}}